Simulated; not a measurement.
{"material": "Mo on AlGaN₂(000-1)", "family": "contacts to nitride semiconductors", "design": {"semiconductor": "AlGaN2", "face": "(000-1)", "contact": "Mo"}, "name": "Mo on AlGaN₂(000-1)", "semiconductor": "AlGaN2", "semiconductor_face": "(000-1)", "contact": "Mo", "contact_structure": "bcc", "contact_space_group": "Im-3m", "spin": "none, so any magnetic order is left out", "terminating_element": null, "segregated_element": null, "method": "Periodic cells of alternating semiconductor and contact, each with two interfaces and its own orientation of the contact, which takes the strain. The learned potential PET-MAD chose each cell's endings and arrangement. Our DFT code then relaxed all but the semiconductor's middle in r²SCAN (PAW, 480 eV). A barrier joins r²SCAN's Fermi level to the bulk's HSE06 band edges through the electrostatic potential in that middle, with spin–orbit coupling in the valence edge. It is the named face's, and the interface energy is the mean of that face's and the opposite one's. The interface energy is against the bulk semiconductor and the strained contact, whose strain energy is the learned potential's, at the chemical potentials given, which are in the middle of any range that is left free, and against the pure element for any added atoms. That with no reservoir has each cell at the potentials that favour it least, of those that the two crystals allow with the difference between the two mixed elements held as given. A relaxation has settled once its forces are under 0.12 eV/Å and the next step promises under 0.03 eV, or once they are under 0.35 eV/Å and two steps have gained under 0.03 eV.", "check_against_measurements": {"summary": "This method failed its comparison with measurements on such contacts. Against published electron barriers of 13 contacts on GaN and AlN, it was 1.16 eV off (root mean square), though studies of n-type and p-type layers differ by more than that among themselves. Within one study, the difference between two contacts was 1.00 eV off, which is worse than the 0.42 eV of predicting none. AlGaN₂, BN, most compounds and interface energies are unchecked. That comparison came before the search was made to favour stoichiometric faces, and a rerun of most of its cases was still worse than predicting none. The calculated gaps of GaN and AlN are 3.15 and 5.61 eV, against a measured 3.43 (Liu et al., MRS Proceedings) and 6.02 (Physical Review B 82, 075208, 2010). So these values are this method's, and aren't known to be a real contact's.", "properties": {}}, "notes": ["across this face the ordered alloy is a stack of pure planes, and each face is tried with only three of its four endings, so which parent compound's layer the contact meets, and a surplus of up to a plane, needn't be a preference", "on this polar face the barrier is rough, as the potential's slope in the semiconductor's middle is followed in a straight line to the face", "every interface is clean and at 0 K; the search lets the outer 3 to 4 Å of each crystal mix, which for a reactive metal can take up most or all of the contact, as that may be only 11 Å thick", "the search is short and can miss the lowest arrangement, and the barriers have no image lowering or band bending", "the k-mesh is shifted to leave out the zone's centre, so states at a band's very edge aren't sampled; a negative barrier means that the Fermi level lies in the band, and its size is rough", "VASP supplied the band edges' small steps from the k-mesh to the true extrema, and the spin–orbit shift", "the two mixed elements' chemical potentials differ as the energies of formation of AlN and GaN do, or as nearly as the contact allows", "in choosing the cells, any more or less N than a stoichiometric face has was priced at whichever end of the semiconductor's range of chemical potentials favours it least", "AlGaN₂ is an ordered crystal, which stands for the alloy with equal parts", "the search could add or remove outer atoms, so the element that meets the contact needn't be the one that usually ends this face"], "electron_barrier_eV": 1.91, "hole_barrier_eV": 2.27, "hse06_band_gap_eV": 4.18, "interface_energy_J_per_m2": 2.01, "interface_energy_with_no_reservoir_J_per_m2": 2.26, "values_are": "means over the cells", "cells_without_a_result": 0, "barrier_standard_error_eV": 0.29, "barrier_standard_error_is": "from these cells' scatter", "chemical_potentials_against_the_elements_eV": {"Al": -2.6, "Ga": -0.65, "N": -0.65, "Mo": 0.0}, "cells": [{"contact_face": "(110)", "contact_strains_percent": [1.9, -0.2], "area_angstrom2": 42.8, "formula": "Al20Ga20Mo36N43", "electron_barrier_eV": 1.38, "hole_barrier_eV": 2.81, "interface_energy_J_per_m2": 2.03, "rough_electron_barrier_at_the_opposite_face_eV": 2.46, "k_mesh": [6, 4, 1], "largest_force_eV_per_angstrom": 0.114, "relaxation_settled": true, "thickest_mixed_layer_angstrom": 0.0, "contact_atoms": 36, "contact_atoms_over_3.6_angstrom_from_the_semiconductors": 21, "structure_from_the_learned_potential": {"lattice_angstrom": [[4.718, 2.724, 0.0], [-6.291, 5.448, 0.0], [-1.072, 2.591, 34.5]], "species": ["Mo", "Mo", "Mo", "Mo", "Mo", "Mo", "Mo", "Mo", "Mo", "Mo", "Mo", "Mo", "N", "N", "N", "Ga", "Ga", "Ga", "Ga", "Ga", "N", "N", "N", "N", "N", "Al", "Al", "Al", "Al", "Al", "N", "N", "N", "N", "N", "Ga", "Ga", "Ga", "Ga", "Ga", "N", "N", "N", "N", "N", "Al", "Al", "Al", "Al", "Al", "N", "N", "N", "N", "N", "Ga", "Ga", "Ga", "Ga", "Ga", "N", "N", "N", "N", "N", "Al", "Al", "Al", "Al", "Al", "N", "N", "N", "N", "N", "Ga", "Ga", "Ga", "Ga", "Ga", "N", "N", "N", "N", "N", "Al", "Al", "Al", "Al", "Al", "N", "N", "N", "N", "N", "Mo", "Mo", "Mo", "Mo", "Mo", "Mo", "Mo", "Mo", "Mo", "Mo", "Mo", "Mo", "Mo", "Mo", "Mo", "Mo", "Mo", "Mo", "Mo", "Mo", "Mo", "Mo", "Mo", "Mo"], "cartesian_positions_angstrom": [[-3.652, 6.367, -13.202], [2.859, 4.116, -13.162], [0.819, 5.916, -13.148], [0.55, 2.736, -13.129], [-1.57, 4.548, -13.137], [-1.295, 7.738, -13.118], [-1.429, 6.093, -11.02], [0.338, 1.16, -11.007], [2.769, 2.419, -10.94], [0.565, 4.416, -10.865], [-1.632, 2.951, -10.89], [-3.764, 4.807, -10.877], [-4.418, 6.405, -9.787], [-3.275, 3.241, -9.741], [-1.298, 1.196, -9.786], [-3.166, 3.59, -7.838], [3.167, 3.66, -7.881], [-4.69, 6.362, -7.872], [-0.038, 3.648, -8.068], [-1.57, 6.333, -8.056], [0.015, -0.03, -7.306], [1.555, 2.758, -7.317], [-3.118, 5.434, -7.278], [-1.549, 2.744, -7.244], [-0.042, 5.432, -7.266], [-3.133, 5.447, -5.372], [-1.56, 2.73, -5.358], [-0.016, 5.44, -5.373], [0.005, -0.015, -5.387], [1.563, 2.737, -5.392], [-4.718, 6.36, -4.834], [-3.15, 3.627, -4.816], [-1.575, 6.355, -4.799], [3.148, 3.625, -4.826], [0.004, 3.633, -4.797], [-4.718, 6.356, -2.846], [-3.145, 3.632, -2.846], [-1.573, 6.356, -2.846], [3.145, 3.632, -2.846], [0.0, 3.632, -2.846], [-3.145, 5.448, -2.178], [-1.573, 2.724, -2.178], [0.0, 5.448, -2.178], [0.0, 0.0, -2.178], [1.573, 2.724, -2.178], [-3.145, 5.448, -0.286], [-1.573, 2.724, -0.286], [0.0, 5.448, -0.286], [0.0, 0.0, -0.286], [1.573, 2.724, -0.286], [-4.718, 6.356, 0.286], [-3.145, 3.632, 0.286], [-1.573, 6.356, 0.286], [3.145, 3.632, 0.286], [0.0, 3.632, 0.286], [-4.718, 6.356, 2.252], [-3.145, 3.632, 2.252], [-1.573, 6.356, 2.252], [3.145, 3.632, 2.252], [0.0, 3.632, 2.252], [-3.145, 5.448, 2.919], [-1.573, 2.724, 2.919], [0.0, 5.448, 2.919], [0.0, 0.0, 2.919], [1.573, 2.724, 2.919], [-3.147, 5.449, 4.807], [-1.572, 2.723, 4.8], [0.004, 5.45, 4.801], [0.001, 0.003, 4.801], [1.574, 2.723, 4.802], [-4.723, 6.359, 5.402], [-3.14, 3.628, 5.397], [-1.57, 6.358, 5.383], [3.144, 3.632, 5.399], [0.0, 3.631, 5.392], [0.003, 3.63, 7.332], [-1.574, 6.362, 7.323], [3.141, 3.634, 7.345], [-3.132, 3.632, 7.346], [1.562, 0.911, 7.356], [-3.139, 5.458, 7.992], [-0.006, 5.443, 8.016], [4.696, 2.718, 8.044], [1.567, 2.739, 8.052], [-1.548, 2.719, 8.052], [0.042, 5.48, 9.865], [-3.139, 5.449, 9.862], [1.566, 2.695, 9.915], [-1.575, 2.749, 9.921], [-1.582, 8.159, 9.916], [-3.126, 3.663, 10.381], [-4.723, 6.321, 10.396], [-1.567, 6.327, 10.54], [3.108, 3.637, 10.621], [0.033, 3.657, 10.668], [-0.686, 5.164, 12.458], [-2.969, 3.908, 12.475], [-4.871, 5.845, 12.5], [-2.532, 7.093, 12.461], [-0.816, 2.052, 12.497], [1.571, 3.56, 12.534], [1.454, 1.947, 14.627], [1.66, 5.079, 14.624], [3.833, 3.277, 14.648], [-2.761, 5.568, 14.676], [-0.393, 6.896, 14.667], [-0.717, 3.716, 14.684], [-2.901, 3.967, 16.91], [-0.798, 2.146, 16.872], [-4.988, 5.767, 16.901], [-0.531, 5.32, 16.883], [1.564, 3.508, 16.891], [-2.642, 7.142, 16.888], [1.697, 5.091, 19.12], [3.798, 3.272, 19.127], [-0.417, 6.921, 19.124], [-0.674, 3.741, 19.137], [1.425, 1.922, 19.129], [-2.757, 5.545, 19.13]]}, "structure_relaxed_in_r2scan": {"lattice_angstrom": [[4.718, 2.724, 0.0], [-6.291, 5.448, 0.0], [-0.993, 2.586, 34.442]], "species": ["Mo", "Mo", "Mo", "Mo", "Mo", "Mo", "Mo", "Mo", "Mo", "Mo", "Mo", "Mo", "N", "N", "N", "Ga", "Ga", "Ga", "Ga", "Ga", "N", "N", "N", "N", "N", "Al", "Al", "Al", "Al", "Al", "N", "N", "N", "N", "N", "Ga", "Ga", "Ga", "Ga", "Ga", "N", "N", "N", "N", "N", "Al", "Al", "Al", "Al", "Al", "N", "N", "N", "N", "N", "Ga", "Ga", "Ga", "Ga", "Ga", "N", "N", "N", "N", "N", "Al", "Al", "Al", "Al", "Al", "N", "N", "N", "N", "N", "Ga", "Ga", "Ga", "Ga", "Ga", "N", "N", "N", "N", "N", "Al", "Al", "Al", "Al", "Al", "N", "N", "N", "N", "N", "Mo", "Mo", "Mo", "Mo", "Mo", "Mo", "Mo", "Mo", "Mo", "Mo", "Mo", "Mo", "Mo", "Mo", "Mo", "Mo", "Mo", "Mo", "Mo", "Mo", "Mo", "Mo", "Mo", "Mo"], "cartesian_positions_angstrom": [[-3.715, 6.305, -13.16], [2.786, 4.05, -13.148], [0.766, 5.877, -13.136], [0.473, 2.701, -13.138], [-1.64, 4.509, -13.126], [-1.366, 7.685, -13.125], [-1.482, 6.07, -11.02], [0.279, 1.097, -11.072], [2.685, 2.396, -10.876], [0.502, 4.372, -10.852], [-1.649, 2.929, -10.898], [-3.874, 4.731, -10.773], [-4.471, 6.362, -9.787], [-3.295, 3.142, -9.726], [-1.334, 1.176, -9.801], [-3.159, 3.592, -7.826], [3.18, 3.669, -7.879], [-4.686, 6.362, -7.85], [-0.014, 3.678, -8.096], [-1.55, 6.343, -8.132], [0.02, -0.02, -7.291], [1.572, 2.76, -7.304], [-3.105, 5.44, -7.279], [-1.532, 2.752, -7.247], [-0.034, 5.446, -7.243], [-3.122, 5.454, -5.387], [-1.55, 2.736, -5.37], [-0.012, 5.448, -5.379], [0.01, -0.014, -5.395], [1.569, 2.744, -5.398], [-4.71, 6.364, -4.817], [-3.14, 3.634, -4.801], [-1.569, 6.36, -4.784], [3.155, 3.633, -4.809], [0.01, 3.638, -4.784], [-4.718, 6.356, -2.846], [-3.145, 3.632, -2.846], [-1.573, 6.356, -2.846], [3.145, 3.632, -2.846], [0.0, 3.632, -2.846], [-3.145, 5.448, -2.178], [-1.573, 2.724, -2.178], [0.0, 5.448, -2.178], [0.0, 0.0, -2.178], [1.573, 2.724, -2.178], [-3.145, 5.448, -0.286], [-1.573, 2.724, -0.286], [0.0, 5.448, -0.286], [0.0, 0.0, -0.286], [1.573, 2.724, -0.286], [-4.718, 6.356, 0.286], [-3.145, 3.632, 0.286], [-1.573, 6.356, 0.286], [3.145, 3.632, 0.286], [0.0, 3.632, 0.286], [-4.718, 6.356, 2.252], [-3.145, 3.632, 2.252], [-1.573, 6.356, 2.252], [3.145, 3.632, 2.252], [0.0, 3.632, 2.252], [-3.145, 5.448, 2.919], [-1.573, 2.724, 2.919], [0.0, 5.448, 2.919], [0.0, 0.0, 2.919], [1.573, 2.724, 2.919], [-3.149, 5.455, 4.814], [-1.575, 2.73, 4.808], [0.0, 5.456, 4.809], [-0.003, 0.01, 4.809], [1.571, 2.729, 4.81], [-4.725, 6.364, 5.395], [-3.144, 3.637, 5.392], [-1.572, 6.367, 5.379], [3.141, 3.64, 5.392], [-0.002, 3.638, 5.384], [-0.002, 3.645, 7.336], [-1.58, 6.376, 7.333], [3.138, 3.649, 7.353], [-3.136, 3.649, 7.356], [1.558, 0.919, 7.362], [-3.144, 5.472, 7.985], [-0.008, 5.46, 7.993], [4.694, 2.733, 8.026], [1.563, 2.746, 8.022], [-1.556, 2.738, 8.031], [0.034, 5.494, 9.866], [-3.146, 5.466, 9.884], [1.562, 2.714, 9.906], [-1.579, 2.764, 9.931], [-1.593, 8.178, 9.93], [-3.136, 3.677, 10.374], [-4.733, 6.338, 10.395], [-1.571, 6.349, 10.519], [3.106, 3.663, 10.565], [0.034, 3.68, 10.618], [-0.657, 5.115, 12.467], [-2.989, 3.873, 12.494], [-4.853, 5.846, 12.511], [-2.498, 7.024, 12.508], [-0.836, 2.005, 12.546], [1.594, 3.533, 12.524], [1.467, 1.899, 14.642], [1.658, 5.028, 14.64], [3.825, 3.226, 14.658], [-2.742, 5.51, 14.681], [-0.392, 6.859, 14.701], [-0.69, 3.658, 14.684], [-2.89, 3.91, 16.899], [-0.787, 2.102, 16.861], [-4.979, 5.71, 16.881], [-0.524, 5.276, 16.877], [1.575, 3.454, 16.884], [-2.633, 7.094, 16.89], [1.708, 5.054, 19.078], [3.813, 3.219, 19.092], [-0.4, 6.872, 19.092], [-0.653, 3.696, 19.103], [1.429, 1.873, 19.099], [-2.752, 5.502, 19.085]]}}, {"contact_face": "(211)", "contact_strains_percent": [5.9, -0.2], "area_angstrom2": 25.7, "formula": "Al12Ga13Mo17N26", "electron_barrier_eV": 2.0, "hole_barrier_eV": 2.19, "interface_energy_J_per_m2": 1.97, "rough_electron_barrier_at_the_opposite_face_eV": 1.82, "k_mesh": [6, 6, 1], "largest_force_eV_per_angstrom": 0.053, "relaxation_settled": true, "thickest_mixed_layer_angstrom": 0.0, "contact_atoms": 17, "contact_atoms_over_3.6_angstrom_from_the_semiconductors": 8, "structure_from_the_learned_potential": {"lattice_angstrom": [[4.718, 2.724, 0.0], [-4.718, 2.724, 0.0], [1.763, 0.79, 32.498]], "species": ["Mo", "Mo", "Mo", "Mo", "Mo", "Ga", "N", "N", "Ga", "Ga", "Ga", "N", "N", "N", "Al", "Al", "Al", "N", "N", "N", "Ga", "Ga", "Ga", "N", "N", "N", "Al", "Al", "Al", "N", "N", "N", "Ga", "Ga", "Ga", "N", "N", "N", "Al", "Al", "Al", "N", "N", "N", "Ga", "Ga", "Ga", "N", "N", "N", "Al", "Al", "Al", "N", "N", "N", "Mo", "Mo", "Mo", "Mo", "Mo", "Mo", "Mo", "Mo", "Mo", "Mo", "Mo", "Mo"], "cartesian_positions_angstrom": [[-1.221, 2.524, -12.868], [1.113, 1.175, -12.828], [1.609, 3.638, -11.432], [3.948, 2.232, -11.433], [-0.627, 2.175, -10.519], [-3.014, 3.554, -10.358], [3.028, 3.336, -9.929], [0.191, 3.874, -9.925], [0.032, 3.674, -7.951], [3.124, 3.583, -7.952], [1.559, 0.915, -7.92], [-1.549, 2.71, -7.328], [1.561, 2.73, -7.263], [4.707, 2.73, -7.263], [-1.564, 2.719, -5.396], [-0.002, 0.001, -5.365], [1.571, 2.726, -5.366], [-3.139, 3.627, -4.824], [-1.574, 0.91, -4.816], [-0.003, 3.631, -4.816], [-3.145, 3.632, -2.846], [-1.573, 0.908, -2.846], [0.0, 3.632, -2.846], [-1.573, 2.724, -2.178], [0.0, 0.0, -2.178], [1.573, 2.724, -2.178], [-1.573, 2.724, -0.286], [0.0, 0.0, -0.286], [1.573, 2.724, -0.286], [-3.145, 3.632, 0.286], [-1.573, 0.908, 0.286], [0.0, 3.632, 0.286], [-3.145, 3.632, 2.252], [-1.573, 0.908, 2.252], [0.0, 3.632, 2.252], [-1.573, 2.724, 2.919], [0.0, 0.0, 2.919], [1.573, 2.724, 2.919], [-1.57, 2.725, 4.802], [0.002, -0.001, 4.802], [1.572, 2.726, 4.812], [-3.144, 3.627, 5.389], [-1.568, 0.909, 5.389], [-0.006, 3.636, 5.401], [-3.14, 3.615, 7.335], [-1.554, 0.914, 7.335], [-0.023, 3.646, 7.359], [1.569, 2.728, 7.961], [0.01, 0.015, 8.058], [-1.581, 2.709, 8.058], [1.591, 2.715, 9.79], [0.043, 0.07, 9.955], [-1.61, 2.654, 9.954], [-0.037, 3.655, 10.427], [3.116, 3.564, 10.536], [1.618, 0.968, 10.535], [3.007, 1.894, 12.151], [0.571, 3.302, 12.356], [1.025, 0.318, 13.322], [-1.337, 1.678, 13.319], [-1.008, 4.209, 14.639], [1.384, 2.828, 14.69], [-2.956, 2.602, 15.846], [-0.59, 1.251, 15.845], [-0.238, 3.763, 17.153], [2.136, 2.393, 17.175], [-2.158, 2.178, 18.435], [0.174, 0.771, 18.436]]}, "structure_relaxed_in_r2scan": {"lattice_angstrom": [[4.718, 2.724, 0.0], [-4.718, 2.724, 0.0], [1.607, 0.905, 32.579]], "species": ["Mo", "Mo", "Mo", "Mo", "Mo", "Ga", "N", "N", "Ga", "Ga", "Ga", "N", "N", "N", "Al", "Al", "Al", "N", "N", "N", "Ga", "Ga", "Ga", "N", "N", "N", "Al", "Al", "Al", "N", "N", "N", "Ga", "Ga", "Ga", "N", "N", "N", "Al", "Al", "Al", "N", "N", "N", "Ga", "Ga", "Ga", "N", "N", "N", "Al", "Al", "Al", "N", "N", "N", "Mo", "Mo", "Mo", "Mo", "Mo", "Mo", "Mo", "Mo", "Mo", "Mo", "Mo", "Mo"], "cartesian_positions_angstrom": [[-1.269, 2.55, -12.832], [1.065, 1.199, -12.817], [1.581, 3.604, -11.432], [3.968, 2.289, -11.438], [-0.629, 2.184, -10.496], [-2.996, 3.546, -10.395], [3.004, 3.363, -9.921], [0.163, 3.888, -9.916], [0.025, 3.678, -7.946], [3.117, 3.588, -7.948], [1.553, 0.919, -7.965], [-1.557, 2.715, -7.319], [1.555, 2.728, -7.257], [4.705, 2.738, -7.257], [-1.568, 2.719, -5.401], [0.0, 0.004, -5.372], [1.567, 2.725, -5.372], [-3.138, 3.63, -4.811], [-1.575, 0.909, -4.806], [-0.007, 3.633, -4.806], [-3.145, 3.632, -2.846], [-1.573, 0.908, -2.846], [0.0, 3.632, -2.846], [-1.573, 2.724, -2.178], [0.0, 0.0, -2.178], [1.573, 2.724, -2.178], [-1.573, 2.724, -0.286], [0.0, 0.0, -0.286], [1.573, 2.724, -0.286], [-3.145, 3.632, 0.286], [-1.573, 0.908, 0.286], [0.0, 3.632, 0.286], [-3.145, 3.632, 2.252], [-1.573, 0.908, 2.252], [0.0, 3.632, 2.252], [-1.573, 2.724, 2.919], [0.0, 0.0, 2.919], [1.573, 2.724, 2.919], [-1.57, 2.724, 4.81], [0.002, -0.003, 4.81], [1.576, 2.723, 4.822], [-3.143, 3.623, 5.384], [-1.563, 0.911, 5.384], [-0.003, 3.633, 5.388], [-3.135, 3.61, 7.346], [-1.548, 0.911, 7.347], [-0.015, 3.641, 7.354], [1.573, 2.723, 7.937], [0.015, 0.003, 8.042], [-1.568, 2.711, 8.042], [1.586, 2.716, 9.789], [0.04, 0.051, 9.965], [-1.597, 2.665, 9.966], [0.005, 3.63, 10.436], [3.119, 3.556, 10.486], [1.626, 0.97, 10.491], [2.664, 2.1, 12.264], [0.436, 3.386, 12.399], [0.806, 0.371, 13.454], [-1.499, 1.82, 13.466], [-1.203, 4.312, 14.738], [1.198, 2.932, 14.821], [-3.151, 2.71, 15.967], [-0.779, 1.368, 15.961], [-0.43, 3.89, 17.249], [1.93, 2.515, 17.273], [-2.359, 2.305, 18.539], [-0.025, 0.911, 18.54]]}}, {"contact_face": "(211)", "contact_strains_percent": [5.9, -0.2], "area_angstrom2": 25.7, "formula": "Al12Ga13Mo17N26", "electron_barrier_eV": 2.35, "hole_barrier_eV": 1.83, "interface_energy_J_per_m2": 2.02, "rough_electron_barrier_at_the_opposite_face_eV": 1.77, "k_mesh": [6, 6, 1], "largest_force_eV_per_angstrom": 0.079, "relaxation_settled": true, "thickest_mixed_layer_angstrom": 0.0, "contact_atoms": 17, "contact_atoms_over_3.6_angstrom_from_the_semiconductors": 8, "structure_from_the_learned_potential": {"lattice_angstrom": [[4.718, 2.724, 0.0], [-4.718, 2.724, 0.0], [0.898, -1.317, 32.637]], "species": ["Mo", "Mo", "Mo", "Mo", "Mo", "Ga", "N", "N", "Ga", "Ga", "Ga", "N", "N", "N", "Al", "Al", "Al", "N", "N", "N", "Ga", "Ga", "Ga", "N", "N", "N", "Al", "Al", "Al", "N", "N", "N", "Ga", "Ga", "Ga", "N", "N", "N", "Al", "Al", "Al", "N", "N", "N", "Ga", "Ga", "Ga", "N", "N", "N", "Al", "Al", "Al", "N", "N", "N", "Mo", "Mo", "Mo", "Mo", "Mo", "Mo", "Mo", "Mo", "Mo", "Mo", "Mo", "Mo"], "cartesian_positions_angstrom": [[0.376, 2.029, -12.856], [2.708, 3.379, -12.823], [-3.905, 2.314, -11.432], [-1.514, 3.632, -11.432], [0.98, 2.377, -10.503], [-1.396, 1.011, -10.349], [-0.114, 3.921, -9.923], [-2.949, 3.381, -9.926], [-0.032, 3.673, -7.949], [-3.125, 3.582, -7.951], [-1.56, 0.912, -7.913], [1.55, 2.71, -7.33], [-4.705, 2.731, -7.26], [-1.56, 2.73, -7.262], [-1.568, 2.726, -5.364], [0.005, 0.001, -5.364], [1.566, 2.719, -5.394], [-3.143, 3.634, -4.816], [-1.579, 0.903, -4.825], [0.005, 3.63, -4.816], [-3.145, 3.632, -2.846], [-1.573, 0.908, -2.846], [0.0, 3.632, -2.846], [-1.573, 2.724, -2.178], [0.0, 0.0, -2.178], [1.573, 2.724, -2.178], [-1.573, 2.724, -0.286], [0.0, 0.0, -0.286], [1.573, 2.724, -0.286], [-3.145, 3.632, 0.286], [-1.573, 0.908, 0.286], [0.0, 3.632, 0.286], [-3.145, 3.632, 2.252], [-1.573, 0.908, 2.252], [0.0, 3.632, 2.252], [-1.573, 2.724, 2.919], [0.0, 0.0, 2.919], [1.573, 2.724, 2.919], [-1.573, 2.725, 4.805], [0.002, 0.001, 4.819], [1.574, 2.723, 4.804], [-3.138, 3.636, 5.395], [-1.579, 0.911, 5.387], [-0.001, 3.624, 5.388], [3.125, 3.639, 7.342], [-0.005, 3.612, 7.343], [1.597, 0.923, 7.356], [0.004, 0.004, 7.938], [-1.571, 2.711, 8.059], [1.563, 2.734, 8.06], [0.002, 0.004, 9.775], [-1.526, 2.674, 9.967], [1.554, 2.789, 9.97], [-3.135, 3.637, 10.435], [-0.044, 3.712, 10.505], [3.191, 3.553, 10.513], [-0.894, 4.903, 12.313], [-3.42, 3.457, 12.404], [1.743, 3.734, 13.507], [-0.591, 2.327, 13.51], [-0.279, 5.258, 14.779], [-2.586, 3.93, 14.79], [0.137, 2.757, 15.998], [2.479, 4.148, 15.997], [-4.214, 2.989, 17.295], [-1.846, 4.358, 17.33], [0.907, 3.254, 18.587], [-1.425, 1.846, 18.588]]}, "structure_relaxed_in_r2scan": {"lattice_angstrom": [[4.718, 2.724, 0.0], [-4.718, 2.724, 0.0], [0.901, -1.301, 32.636]], "species": ["Mo", "Mo", "Mo", "Mo", "Mo", "Ga", "N", "N", "Ga", "Ga", "Ga", "N", "N", "N", "Al", "Al", "Al", "N", "N", "N", "Ga", "Ga", "Ga", "N", "N", "N", "Al", "Al", "Al", "N", "N", "N", "Ga", "Ga", "Ga", "N", "N", "N", "Al", "Al", "Al", "N", "N", "N", "Ga", "Ga", "Ga", "N", "N", "N", "Al", "Al", "Al", "N", "N", "N", "Mo", "Mo", "Mo", "Mo", "Mo", "Mo", "Mo", "Mo", "Mo", "Mo", "Mo", "Mo"], "cartesian_positions_angstrom": [[0.347, 2.01, -12.823], [2.688, 3.362, -12.818], [-3.848, 2.272, -11.435], [-1.524, 3.686, -11.429], [1.0, 2.388, -10.489], [-1.355, 1.034, -10.391], [-0.106, 3.918, -9.919], [-2.952, 3.398, -9.911], [-0.038, 3.674, -7.948], [-3.128, 3.579, -7.944], [-1.552, 0.92, -7.964], [1.556, 2.716, -7.328], [-4.71, 2.731, -7.251], [-1.561, 2.728, -7.25], [-1.571, 2.724, -5.368], [0.0, 0.002, -5.368], [1.567, 2.722, -5.404], [-3.145, 3.637, -4.807], [-1.58, 0.904, -4.811], [0.004, 3.63, -4.806], [-3.145, 3.632, -2.846], [-1.573, 0.908, -2.846], [0.0, 3.632, -2.846], [-1.573, 2.724, -2.178], [0.0, 0.0, -2.178], [1.573, 2.724, -2.178], [-1.573, 2.724, -0.286], [0.0, 0.0, -0.286], [1.573, 2.724, -0.286], [-3.145, 3.632, 0.286], [-1.573, 0.908, 0.286], [0.0, 3.632, 0.286], [-3.145, 3.632, 2.252], [-1.573, 0.908, 2.252], [0.0, 3.632, 2.252], [-1.573, 2.724, 2.919], [0.0, 0.0, 2.919], [1.573, 2.724, 2.919], [-1.571, 2.722, 4.811], [0.002, -0.002, 4.825], [1.575, 2.722, 4.811], [-3.136, 3.634, 5.384], [-1.577, 0.909, 5.383], [0.001, 3.623, 5.383], [3.13, 3.633, 7.35], [-0.002, 3.608, 7.349], [1.601, 0.917, 7.351], [0.014, 0.0, 7.929], [-1.569, 2.708, 8.04], [1.566, 2.725, 8.04], [0.006, -0.007, 9.781], [-1.531, 2.673, 9.969], [1.557, 2.772, 9.967], [-3.131, 3.631, 10.448], [-0.041, 3.701, 10.478], [3.194, 3.547, 10.477], [-0.919, 4.919, 12.33], [-3.477, 3.435, 12.43], [1.736, 3.769, 13.55], [-0.595, 2.369, 13.549], [-0.289, 5.299, 14.836], [-2.622, 3.947, 14.827], [0.119, 2.792, 16.028], [2.471, 4.168, 16.033], [-4.225, 3.003, 17.308], [-1.883, 4.373, 17.339], [0.887, 3.257, 18.605], [-1.441, 1.856, 18.608]]}}], "notes_on_the_results": {"notes": ["the search could add or remove atoms at the chemical potentials given, as if from a reservoir, and the interface energy includes what that gained; had the two crystals been their only source, with pure elements left over or the alloy's proportions shifted, the same cells would give 2.26 J/m², or less if those elements reacted in turn"]}, "run_times": ["structure search with the learned potential PET-MAD, 3 runs (68 to 119 atoms): 339 to 566 s each on 16 vCPUs (AMD EPYC, Intel Xeon).", "r²SCAN relaxation in our DFT code, 3 runs (68 to 119 atoms): 186 to 361 s each on 16 vCPUs (Intel Xeon).", "r²SCAN single point in our DFT code (119 atoms): 531 s on 16 vCPUs (AMD EPYC).", "r²SCAN single point in our DFT code, 2 runs (68 atoms): 66 s each on 16 vCPUs (Intel Xeon)."]}